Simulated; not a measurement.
{"formula": "C24H35I2NO5", "space_group": "P1", "property": "spin–orbit splittings at the band edges", "method": {"name": "r²SCAN with spin–orbit coupling", "program": "dft", "known_error": "In our tests on 11 semiconductors with no atom heavier than tellurium, r²SCAN's split-off energies were typically 5% under the measured ones (in Carrier and Wei, arXiv:cond-mat/0403409), while its gaps are usually too narrow, and its spin splittings have had only one test against measurement (Sakano et al., arXiv:1205.3005)."}, "notes": ["The bands, and so the gap, were made self-consistent with spin–orbit coupling, with no atom moved.", "Coordinates of k are in the reciprocal axes of the conventional cell.", "The remaining notes are on the crystal's structure and ground state.", "In a crystal of molecules, the gap in r²SCAN+rVV10 was typically 35 to 45% narrower than by G₀W₀ in our tests.", "With spin–orbit coupling a gap in r²SCAN+rVV10 is usually too narrow, so it needn't be nearer the real one than the gap without."], "caution": "Some of these results are doubtful; see the notes after them.", "structure": {"cell": {"a": 8.249, "b": 8.7, "c": 9.551, "alpha": 97.54, "beta": 101.22, "gamma": 95.69}, "sites": [["C", "1a", 0, 0, 0], ["C", "1a", 0.0017, 0.9401, 0.1429], ["C", "1a", 0.0762, 0.7521, 0.2994], ["C", "1a", 0.1519, 0.865, 0.2133], ["C", "1a", 0.1921, 0.117, 0.5263], ["C", "1a", 0.2298, 0.9615, 0.4585], ["C", "1a", 0.264, 0.5198, 0.9252], ["C", "1a", 0.3264, 0.6145, 0.8367], ["C", "1a", 0.3404, 0.536, 0.0707], ["C", "1a", 0.3735, 0.9003, 0.5495], ["C", "1a", 0.4656, 0.7245, 0.8936], ["C", "1a", 0.4779, 0.6474, 0.1277], ["C", "1a", 0.5432, 0.7417, 0.039], ["C", "1a", 0.6044, 0.5471, 0.5749], ["C", "1a", 0.6455, 0.2752, 0.4837], ["C", "1a", 0.673, 0.9667, 0.236], ["C", "1a", 0.6875, 0.8689, 0.0966], ["C", "1a", 0.7248, 0.4441, 0.5219], ["C", "1a", 0.8461, 0.4413, 0.3063], ["C", "1a", 0.8505, 0.5257, 0.1748], ["C", "1a", 0.876, 0.7296, 0.9592], ["C", "1a", 0.8895, 0.465, 0.6303], ["C", "1a", 0.8944, 0.7013, 0.225], ["C", "1a", 0.912, 0.8654, 0.8801], ["H", "1a", 0.0928, 0.1592, 0.4541], ["H", "1a", 0.1454, 0.6525, 0.3157], ["H", "1a", 0.1552, 0.1046, 0.6283], ["H", "1a", 0.157, 0.4322, 0.8817], ["H", "1a", 0.2161, 0.8105, 0.134], ["H", "1a", 0.2673, 0.6031, 0.7233], ["H", "1a", 0.3036, 0.2024, 0.5495], ["H", "1a", 0.2907, 0.4618, 0.1391], ["H", "1a", 0.3491, 0.8957, 0.6571], ["H", "1a", 0.3885, 0.7837, 0.4997], ["H", "1a", 0.4889, 0.978, 0.5605], ["H", "1a", 0.5133, 0.8007, 0.8256], ["H", "1a", 0.4877, 0.5328, 0.4947], ["H", "1a", 0.5341, 0.66, 0.2418], ["H", "1a", 0.5421, 0.2598, 0.3902], ["H", "1a", 0.55, 0.0057, 0.2172], ["H", "1a", 0.5768, 0.5124, 0.6744], ["H", "1a", 0.5981, 0.2439, 0.5766], ["H", "1a", 0.6574, 0.6702, 0.5958], ["H", "1a", 0.6809, 0.9029, 0.3276], ["H", "1a", 0.689, 0.9471, 0.0161], ["H", "1a", 0.7358, 0.1974, 0.4621], ["H", "1a", 0.7233, 0.5006, 0.1087], ["H", "1a", 0.7642, 0.0708, 0.265], ["H", "1a", 0.7644, 0.6484, 0.9094], ["H", "1a", 0.799, 0.9018, 0.8201], ["H", "1a", 0.8189, 0.7351, 0.3022], ["H", "1a", 0.8654, 0.4296, 0.7308], ["H", "1a", 0.9011, 0.3769, 0.0291], ["H", "1a", 0.9321, 0.1009, 0.9952], ["H", "1a", 0.945, 0.5873, 0.6516], ["H", "1a", 0.977, 0.3924, 0.5918], ["H", "1a", 0.9811, 0.6632, 0.9771], ["H", "1a", 0.9766, 0.0291, 0.2242], ["H", "1a", 0.9891, 0.8327, 0.8032], ["O", "1a", 0.0818, 0.8517, 0.4314], ["O", "1a", 0.2673, 0.972, 0.3175], ["O", "1a", 0.7525, 0.5075, 0.3896], ["O", "1a", 0.9163, 0.3279, 0.3246], ["O", "1a", 0.9645, 0.4661, 0.0981], ["N", "1a", 0.8586, 0.805, 0.1073], ["I", "1a", 0.246, 0.092, 0.9732], ["I", "1a", 0.6296, 0.2253, 0.8856]], "relaxed_in": "r²SCAN+rVV10", "starting_structure": "a measured one from the Crystallography Open Database"}, "values": {"r²SCAN_gap_without_the_coupling_eV": 3.69, "r²SCAN_gap_with_the_coupling_eV": 3.46, "valence_top_at": "near k = (0.08, 0.5, −0.08)", "conduction_bottom_at": "near k = (0.15, 0.42, −0.44)", "valence_spin_splitting_meV": 19, "valence_spin_splitting_coefficient_α_eV_Å": 0.13, "conduction_spin_splitting_meV": 6, "conduction_spin_splitting_coefficient_α_eV_Å": 0.08}, "ground_state": {"method": "r²SCAN+rVV10", "program": "dft", "energy_above_hull_meV_per_atom": 167, "magnetic_order": "none"}, "notes_on_the_results": {"notes": ["Without the coupling, the valence edge at the zone-boundary point k = (0, 0.5, 0) has three levels within 295 meV. With it, the second pair of levels there lies 177 meV lower than the first, and the third 747 meV lower. The closest fit to one threefold level has a split-off energy of 619 meV. That doesn't count as a value, since without the coupling another level lies 558 meV lower, and the coupling here may be strong enough to mingle the two.", "Without the coupling, the conduction edge isn't a threefold level that lies clear of the other bands, so it gets no split-off energy.", "Spins at the valence edge: the band's two branches lie 19 meV apart. The edge lies 0.077 Å⁻¹ from the zone-boundary point k = (0, 0.5, 0), where time reversal makes them meet, and 5.6 meV higher than the band there. Near that point they part by 2αk, with a linear coefficient α of 0.13 eV Å roughly along [3 0 −1] and next to nothing across it. The spins keep mostly to one axis, roughly along [3 2 1]. Their component along it makes up 100% of their squared length, with each direction of k weighted by its splitting squared. But the spin–orbit field that splits the branches keeps less to one axis than the spins do, since they follow it more fully along some axes than along others. The field's share, which is the largest α² over the sum of α² along α's three principal axes, is 96%, and counts as the overall share. Rashba's pattern makes up 33% of the spins' squared length, with the same weights.", "Spins at the conduction edge: the band's two branches lie 5.6 meV apart. The edge lies 0.134 Å⁻¹ from the zone-boundary point k = (0, 0.5, −0.5), where time reversal makes them meet, and 2.4 meV lower than the band there. Near that point they part by 2αk, with a linear coefficient α of 0.08 eV Å roughly along [1 1 0] and next to nothing across it. The edge was found in a direction in which α is under 0.05 eV Å. The spins keep mostly to one axis, roughly along [1 2 2]. Their component along it makes up 97% of their squared length, with each direction of k weighted by its splitting squared. Rashba's pattern makes up 34% of the spins' squared length, with the same weights."]}, "run_times": {"this_property": ["r²SCAN single point, 2 runs (67 atoms): 13 s (18 k-points) and 53 s (72 k-points) on 16 vCPUs (Intel Xeon).", "r²SCAN single point with band energies, 2 runs (67 atoms, 18 k-points): 13 s (bands at 22 k-points) and 61 s (bands at 78 k-points) on 16 vCPUs.", "r²SCAN+SOC single point with band energies (67 atoms, 18 k-points, with a search for the band edges over many further k-points): 2.6 min on 16 vCPUs (AMD EPYC).", "Together these used 79 vCPU-minutes."]}}